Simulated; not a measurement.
{"formula": "Ba2ThIrO6", "space_group": "Fm-3m", "property": "band gap", "method": {"name": "HSE06, without phonons or spin–orbit coupling", "program": "dft", "known_error": "In our one test on a magnet of a 4d or 5d metal HSE06's gap was about 2 eV wider than the measured one, and in 44 magnetic insulators of 3d metals it missed by 0.7 eV on average."}, "notes": ["The least direct gap is taken within one spin.", "HSE06's band edges were sought on its k-mesh, at points where the ground state's bands lie at or near their edges, and where its own levels pointed to a narrower gap. So a place that symmetry doesn't fix is usually taken from those bands, and is only rough.", "HSE06 with spin–orbit coupling isn't set up here for magnets.", "Spin–orbit coupling, which is left out, may change this gap.", "An atomic sphere holds only a third to three quarters of a 4d or 5d ion's spin.", "Coordinates of k are in the reciprocal axes of the conventional cell.", "The remaining notes are on the crystal's structure and ground state.", "Without a U, r²SCAN can turn an insulating oxide or halide with moments into a metal.", "The magnetic orders were compared without spin–orbit coupling, which is strong on Ir, and can change which is lowest.", "r²SCAN can give a metal moments that are too large, or that the real one lacks, and can choose the wrong order."], "caution": "Some of these results are doubtful; see the notes after them.", "structure": {"cell": {"a": 8.541}, "sites": [["Ba", "8c", 0.25, 0.25, 0.25], ["Th", "4a", 0, 0, 0], ["Ir", "4b", 0.5, 0.5, 0.5], ["O", "24e", 0.2654, 0, 0]], "relaxed_in": "r²SCAN", "starting_structure": "a calculated one from the Alexandria database"}, "values": {"band_gap_eV": 0.66, "gap_type": "indirect", "valence_top_at": "X", "conduction_bottom_at": "Γ", "least_direct_gap_eV": 1.51, "least_direct_gap_at": "near k = (0.73, 0.07, 0.07)", "band_gap_with_spin_orbit_eV": null, "sizes_of_the_largest_moments_within_atomic_spheres_μB": {"Ir": 0.53}}, "ground_state": {"method": "r²SCAN", "program": "dft", "energy_above_hull_meV_per_atom": 23, "band_gap_eV": 0.0, "band_gap_with_spin_orbit_eV": 0.0, "magnetic_order": "ferromagnetic"}, "notes_on_the_results": {"notes": ["Both edges belong to the minority spin.", "HSE06's state is the lower of two that were found with the d or f orbitals filled differently, by 31 meV per atom.", "HSE06 can hold up moments and open a false gap in a compound of a 4d or 5d metal that is really a metal, as many ruthenates and molybdates are.", "The structure was relaxed as a metal's, since r²SCAN leaves it no gap.", "The remaining notes are on the crystal's structure and ground state.", "The Ir ions lie on a symmetry axis and, by a rough count from the net moment, may have their d level partly filled. Uniform strains that split it led to no clearly lower state, but no run started from a Jahn–Teller distortion that alternates from ion to ion. So r²SCAN could have missed a gap that needs such a distortion, or an order of the orbitals or charges.", "Spin–orbit coupling takes the ground state's density of states at the Fermi level from 0.41 to 0.27 per eV per atom.", "Spin–orbit coupling takes the ground state's largest spin moment from 0.48 to 0.30 μB."]}, "run_times": {"this_property": ["HSE06 single point with band energies (10 atoms, 5×5×5 k-mesh, bands at 4 k-points, spin-polarised): 1.8 min on 16 vCPUs (AMD EPYC).", "PBEsol+U single point, 2 runs (10 atoms, 16 k-points, spin-polarised): 9 s each on 4 vCPUs (Intel Xeon).", "PBEsol+U search for the lowest filling of the orbitals (10 atoms, 16 k-points, spin-polarised, light settings): 40 s on 4 vCPUs (Intel Xeon).", "PBEsol+U single point, 2 runs (10 atoms, 16 k-points, spin-polarised): 5 to 7 s each on 4 vCPUs (Intel Xeon).", "HSE06 single point with band energies, 3 runs (10 atoms, 5×5×5 k-mesh, spin-polarised): from 38 s (bands at 4 k-points) to 61 s (bands at 14 k-points) on 16 vCPUs (Intel Xeon), summing to 2.6 min.", "Together these used 76 vCPU-minutes."]}}